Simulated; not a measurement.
{"formula": "Cs2K2RuO4", "space_group": "C2/m", "property": "band gap", "method": {"name": "HSE06, without phonons or spin–orbit coupling", "program": "dft", "known_error": "In our one test on a magnet of a 4d or 5d metal HSE06's gap was about 2 eV wider than the measured one, and in 44 magnetic insulators of 3d metals it missed by 0.7 eV on average."}, "notes": ["Whether the gap is direct is judged in the zone of the magnetic cell, which is twice as large as the crystal's primitive cell and folds its bands.", "The remaining notes are on the crystal's structure and ground state.", "r²SCAN can choose the wrong magnetic order, or give one to a crystal that really has none."], "caution": "The crystal's structure or ground state is in some doubt; see the notes after the results.", "structure": {"cell": {"a": 10.307, "b": 6.506, "c": 6.175, "beta": 110.62}, "sites": [["Cs", "4i", 0.3856, 0, 0.1748], ["K", "4i", 0.1993, 0, 0.583], ["Ru", "2a", 0, 0, 0], ["O", "8j", 0.1115, 0.2053, 0.196]], "relaxed_in": "r²SCAN", "starting_structure": "a calculated one, made by putting other elements into a structure from the Materials Project or the Crystallography Open Database and relaxing it with the learned potential PET-OMat"}, "values": {"band_gap_eV": 1.97, "gap_type": "indirect", "least_direct_gap_eV": 2.06}, "ground_state": {"method": "r²SCAN", "program": "dft", "energy_above_hull_meV_per_atom": 7, "band_gap_eV": 0.65, "magnetic_order": "antiferromagnetic", "kind_of_order_is_decided_in_this_method": false}, "notes_on_the_results": {"notes": ["The remaining notes are on the crystal's structure and ground state.", "The magnetic order is undecided, since the lowest states are too close to rank with confidence.", "The gap depends on the order: in r²SCAN and on the same k-points, another state, with a net moment of 2.0 μB per formula unit, has a gap that is 0.12 eV narrower.", "The ground state leaves out spin–orbit coupling, which is strong on Ru, and can change or remove the moments, and with them the order and any gap."]}, "run_times": {"this_property": ["HSE06 single point with band energies (18 atoms, 24 k-points, bands at 5 k-points, spin-polarised): 29 s on 16 vCPUs (AMD EPYC)."]}}